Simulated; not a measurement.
{"formula": "ScVO4", "space_group": "P2/c", "property": "large polarons", "method": {"name": "r²SCAN, by Fröhlich's model and Feynman's solution of it, from the band masses, the Born charges and the vibrations at Γ", "program": "dft", "known_error": "In our tests on six simple semiconductors and halides, the electrons' coupling lay within 20% of the value that follows from measurements in five (listed by Devreese, arXiv:cond-mat/0004497) and was half of it in CuCl (whose measured phonon we took from memory), and holes, edges of d or f bands and compounds of Pb, Bi or Po weren't tested."}, "notes": ["Masses are in electron masses, at the polar phonons' energy from each band edge, and α is the Fröhlich coupling. The model leaves out short-range forces, which can trap a carrier whatever its α.", "Here k is in the reciprocal vectors of the cell that is given.", "The remaining notes are on the crystal's structure and ground state.", "In our tests on thirteen oxides of pentavalent V, the gap in r²SCAN was from 13% narrower than the measured one to 30% wider, and more often wider."], "caution": "Some of these results are doubtful; see the notes after them.", "values": {"electron_frohlich_coupling": 4.42, "electron_polaron_binding_meV": 284, "electron_polaron_mass_m_e": 13, "hole_frohlich_coupling": 3.18, "hole_polaron_binding_meV": 203, "hole_polaron_mass_m_e": 4.2, "mean_longitudinal_polar_phonon_meV": 61}, "structure": {"cell": {"a": 4.75, "b": 5.249, "c": 4.947, "beta": 96.97}, "sites": [["Sc", "2e", 0, 0.2473, 0.25], ["V", "2f", 0.5, 0.6972, 0.25], ["O", "4g", 0.2512, 0.0971, 0.5981], ["O", "4g", 0.2653, 0.4215, -0.0023]], "relaxed_in": "r²SCAN", "starting_structure": "a calculated one from the Open Quantum Materials Database"}, "ground_state": {"method": "r²SCAN", "program": "dft", "energy_above_hull_meV_per_atom": 57, "magnetic_order": "none"}, "notes_on_the_results": {"notes": ["ε∞ is 6.02 and ε₀ is 61.1, and 1/ε∞ − 1/ε₀, as a mean over directions, is 0.142. The longitudinal polar modes that screen most lie between 15 and 110 meV. One mean stands for them only roughly.", "Electrons, at a point near k = (0.31, 0.5, 0.24): the conductivity mass is 4.2, and α uses ⟨√m⟩² = 3.7. Summed over the polar modes, α is 4.42, and with a mean phonon of 60 meV the length √(ħ/2mω) is 4.1 Å. The polaron is bound by 284 meV, and its mass is 13. So heavy a carrier, with so short a length, may really be a small polaron, which this model doesn't describe.", "Holes, at Γ: the conductivity mass is 1.7, and α uses ⟨√m⟩² = 2.0. Summed over the polar modes, α is 3.18, and with a mean phonon of 61 meV the length √(ħ/2mω) is 5.6 Å. The polaron is bound by 203 meV, and its mass is 4.2. With the band's anisotropy, the coupling adds to the polaron's mass, to first order, as α = 4.27 would in a round band. By direction and band, the masses run from about 0.79 to 12 or more, so one mass stands for them only roughly. So heavy a carrier, with so short a length, may really be a small polaron, which this model doesn't describe.", "Each band within 0.12 eV of an edge is calculated out to 0.4 Å⁻¹ from it, and interpolated smoothly between the calculated directions. The conductivity mass is from the carriers' mean squared speed in those bands, by Boltzmann's weights. Their kT is set to two fifths of the phonons' energy, so that a parabolic band's current would be carried at that energy.", "For the coupling and the range of masses, a band is taken as a parabola in each direction, which understates α and the polaron's mass where it flattens further out. Where it doesn't reach the phonons' energy, the parabola is fitted where it comes nearest to that, and is rough. In the coupling, a split-off band counts by its Boltzmann factor at 300 K, or is left out if it's over 0.04 eV away and flat in some direction. A polaron's mass is the conductivity mass times the factor that Feynman's whole solution gives for the ellipsoid that best fits its band.", "The remaining notes are on the crystal's structure and ground state.", "The crystal lies 57 meV per atom above another structure of this formula, a measured one (COD 4501809) in space group I4_1/amd."]}, "run_times": {"this_property": ["r²SCAN DFPT Γ-point phonons, permittivity and Born charges with their ground state (12 atoms, 126 k-points, further k-points of its own for the field's response): 22 s on 16 vCPUs (AMD EPYC).", "r²SCAN DFPT Γ-point phonons with their ground state (12 atoms, 490 k-points): 53 s on 16 vCPUs (AMD EPYC).", "r²SCAN single point with band energies (12 atoms, 90 k-points, bands at 197 k-points): 9 s on 16 vCPUs (AMD EPYC).", "r²SCAN single point with band energies, 2 runs (12 atoms, 90 k-points): 7 s (bands at 1 k-point) and 12 s (bands at 105 k-points) on 4 vCPUs (AMD EPYC).", "r²SCAN single point with band energies (12 atoms, 90 k-points, bands at 169 k-points): 17 s on 4 vCPUs (Intel Xeon).", "Together these used 25 vCPU-minutes."]}}